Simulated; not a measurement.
{"formula": "SrMg2BiSb", "space_group": "P3m1", "property": "refractive index and optical absorption", "method": {"name": "r²SCAN with spin–orbit coupling, by independent particles, with the shift that would give HSE06's gap without the coupling, and without excitons, local fields or phonons", "program": "dft", "known_error": "In our tests it missed 15 measured gaps of compounds of Tl, Pb or Bi by 0.4 eV on average, mostly too low, and eight refractive indices were 4% too high."}, "notes": ["Each transition is smeared by 0.1 eV, which limits how well an onset is placed.", "The remaining notes are on the crystal's structure and ground state.", "Without spin–orbit coupling, the gap in r²SCAN+rVV10 of a compound of Pb, Bi or Po can be far wider than the real one, as it is in PbTe and Bi₂Te₃.", "With spin–orbit coupling a gap in r²SCAN+rVV10 is usually too narrow, so it needn't be nearer the real one than the gap without."], "caution": "Some of these results are doubtful; see the notes after them.", "values": {"refractive_index_at_long_wavelengths": 3.14, "electronic_permittivity": 9.86, "refractive_index_at_589_nm": 4.06, "refractive_index_at_589_nm_by_polarisation": {"across c": 4.02, "along c": 4.16}, "birefringence_at_long_wavelengths": 0.029, "birefringence_at_589_nm": 0.138, "abbe_number": null, "onset_of_direct_absorption_at_1_per_μm_eV": 1.33, "onset_above_band_gap_eV": 0.43, "onset_of_direct_absorption_at_10_per_μm_eV": 2.08, "direct_absorption_at_589_nm_per_μm": 11, "efficiency_of_an_ideal_solar_cell_0.5_μm_thick_by_direct_absorption_percent": 19.2}, "structure": {"cell": {"a": 4.753, "c": 7.875}, "sites": [["Sr", "1a", 0, 0, 0], ["Mg", "1b", "1/3", "2/3", 0.3668], ["Mg", "1c", "2/3", "1/3", 0.6203], ["Bi", "1b", "1/3", "2/3", 0.743], ["Sb", "1c", "2/3", "1/3", 0.2532]], "relaxed_in": "r²SCAN+rVV10", "starting_structure": "a calculated one from the Open Quantum Materials Database"}, "ground_state": {"method": "r²SCAN+rVV10", "program": "dft", "energy_above_hull_meV_per_atom": 2, "magnetic_order": "none"}, "notes_on_the_results": {"notes": ["No transition is moved, since without the coupling the least direct gap is already 1.60 eV, as in HSE06. The coupling narrows r²SCAN's least direct gap by 0.46 eV, to 1.14 eV. It narrows r²SCAN's band gap by 0.48 eV, and the same change turns the 1.38 eV in HSE06 into 0.90 eV.", "Some polarisation reaches 1 per μm at 1.30 eV, and at 1.44 eV all of them do, a spread of 0.15 eV. By axis, it is first reached at 1.30 eV across c and 1.44 eV along c.", "Up to 8 eV, the mean ε₂, smoothed, has a peak of 18 at 3.2 eV.", "Light of 589 nm lies above the direct gap, so the index there is the real part of a complex one, which we haven't tested and which can change fast with the wavelength. The mean index rises by 0.3432 from 656 to 486 nm, for an Abbe number of 8.9, which doesn't count, since the crystal absorbs at or near those wavelengths.", "Sunlight (AM1.5G) offers 52.1 mA/cm² above the band gap of 0.90 eV, of which a film 500 nm thick on a mirror, with no reflection at its front, absorbs 34.8 by direct transitions. With only the radiative loss of a perfect absorber with that gap, a film's efficiency would be 19.2%.", "Without the coupling, by the same functional and shift, absorption would reach 1 per μm at 1.72 eV, which is 0.34 eV above its band gap of 1.38 eV; at 589 nm the absorption would be 3.1 per μm and the index 3.89; a film's efficiency would be 21.3%."]}, "run_times": {"this_property": ["r²SCAN single point, 2 runs (5 atoms): 7 s (75 k-points) and 11 s (288 k-points) on 4 vCPUs (AMD EPYC).", "r²SCAN single point with band energies, 2 runs (5 atoms, 75 k-points): 10 s (bands at 25 k-points) and 15 s (bands at 68 k-points) on 4 vCPUs (AMD EPYC).", "HSE06 single point with band energies (5 atoms, 144 k-points, bands at 1 k-point): 25 s on 16 vCPUs (AMD EPYC).", "r²SCAN+SOC single point with band energies (5 atoms, 75 k-points, with a search for the band edges over many further k-points): 7 s on 16 vCPUs (AMD EPYC).", "r²SCAN+SOC single point with independent-particle optics (5 atoms, 240 k-points, 15,360-point k-mesh for the optics, 66 empty bands): 11 min on 32 vCPUs (AMD EPYC).", "r²SCAN single point with independent-particle optics (5 atoms, 240 k-points, 15,360-point k-mesh for the optics, 33 empty bands): 2.3 min on 16 vCPUs (AMD EPYC).", "r²SCAN single point with independent-particle optics (5 atoms, 144 k-points, 33 empty bands): 3.1 min on 4 vCPUs (AMD EPYC).", "Together these used 6.7 vCPU-hours."]}}